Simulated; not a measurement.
{"formula": "Nd3Te4", "space_group": "I-43d", "property": "formation and cohesive energy", "units": {"formation energy": "eV per atom"}, "notes": ["The measured volume is a single paper's, mostly at room temperature, and other papers' can differ from it by 1 or 2%.", "These energies are for 0 K, without zero-point motion, and without spin–orbit coupling unless their method names it.", "The starting structure is a measured one from the Crystallography Open Database, with 14 atoms in the primitive cell.", "Our PAW files hold the 4f electrons of Nd in the core, as those of a trivalent ion, so its 4f moments and levels are left out unless a method treats that shell by name.", "Each ground state has the lowest of a few collinear magnetic orders, which needn't be the real crystal's.", "A method without structure_from relaxed the crystal itself. Its time sums all of its runs on this crystal, with any search of magnetic orders. A method with structure_from starts from that ground state, whose runs its time leaves out, and so does one with relaxed_again_from, which then relaxes the crystal by its own method. Runs on elements and free atoms, which many crystals share, are mostly left out too. Machines differ, so like runs' times can differ severalfold. K-points are counted before symmetry."], "calculated": {"the local density approximation": [{"method": "LDA", "program": "our DFT code", "notes": ["Its PAW files were made for PBE, and in tests two programs' LDA formation energies typically differed by 0.01 eV per atom, and by 0.02 in oxides."], "values": {"formation energy": -1.479}, "volume_above_measured_percent": -4.1, "magnetic_order": "none", "vCPU_hours": 0.26, "longest_run": "Our DFT code, LDA relaxation (14 atoms, 5×5×5 k-mesh, 4 steps): 85 s on 4 vCPUs (Intel Xeon)"}], "GGAs": [{"method": "AM05", "program": "VASP 6.6.1", "values": {"formation energy": -1.442}, "volume_above_measured_percent": -1.2, "magnetic_order": "none"}, {"method": "BLYP", "program": "our DFT code", "values": {"formation energy": -1.394}, "volume_above_measured_percent": 11.8, "magnetic_order": "none", "vCPU_hours": 1.6, "longest_run": "Our DFT code, BLYP relaxation (14 atoms, 5×5×5 k-mesh, 6 steps): 2.5 min on 4 vCPUs (Intel Xeon)"}, {"method": "PBE", "program": "VASP 6.6.1", "values": {"formation energy": -1.429}, "volume_above_measured_percent": 3.9, "magnetic_order": "none"}, {"method": "PBE", "program": "our DFT code", "values": {"formation energy": -1.427}, "volume_above_measured_percent": 3.7, "magnetic_order": "none", "vCPU_hours": 1.6, "longest_run": "Our DFT code, PBE single point (28 atoms, 64 k-points, spin-polarised, light settings): 3.1 min on 16 vCPUs (Intel Xeon)"}, {"method": "PBEsol", "program": "our DFT code", "values": {"formation energy": -1.462}, "volume_above_measured_percent": -1.5, "magnetic_order": "none", "vCPU_hours": 1.1, "longest_run": "Our DFT code, PBEsol relaxation (14 atoms, 5×5×5 k-mesh, 4 steps): 99 s on 4 vCPUs (Intel Xeon)"}, {"method": "PBEsol", "program": "VASP 6.6.1", "values": {"formation energy": -1.463}, "volume_above_measured_percent": -1.4, "magnetic_order": "none"}, {"method": "revPBE", "program": "our DFT code", "values": {"formation energy": -1.409}, "volume_above_measured_percent": 6.1, "magnetic_order": "none", "vCPU_hours": 1.3, "longest_run": "Our DFT code, revPBE relaxation (14 atoms, 5×5×5 k-mesh, 5 steps): 2.0 min on 4 vCPUs (Intel Xeon)"}, {"method": "RPBE", "program": "our DFT code", "values": {"formation energy": -1.387}, "volume_above_measured_percent": 7.1, "magnetic_order": "none", "vCPU_hours": 2.0, "longest_run": "Our DFT code, RPBE single point (28 atoms, 54 k-points, spin-polarised, light settings): 2.4 min on 16 vCPUs (Intel Xeon)"}], "GGAs with dispersion forces": [{"method": "BEEF-vdW", "program": "VASP 6.6.1", "values": {"formation energy": -1.399}, "volume_above_measured_percent": 5.5, "magnetic_order": "none"}, {"method": "optB86b-vdW", "program": "VASP 6.6.1", "values": {"formation energy": -1.478}, "volume_above_measured_percent": 1.4, "magnetic_order": "none"}, {"method": "optB88-vdW", "program": "VASP 6.6.1", "values": {"formation energy": -1.481}, "volume_above_measured_percent": 3.8, "magnetic_order": "none"}, {"method": "PBE+D3", "program": "our DFT code", "values": {"formation energy": -1.474}, "volume_above_measured_percent": -0.7, "magnetic_order": "none", "vCPU_hours": 2.3, "longest_run": "Our DFT code, PBE+D3 single point (28 atoms, 64 k-points, spin-polarised, light settings): 3.0 min on 16 vCPUs (Intel Xeon)"}, {"method": "rev-vdW-DF2", "program": "VASP 6.6.1", "values": {"formation energy": -1.47}, "volume_above_measured_percent": 1.6, "magnetic_order": "none"}, {"method": "revPBE+D3", "program": "our DFT code", "values": {"formation energy": -1.491}, "volume_above_measured_percent": -2.2, "magnetic_order": "none", "vCPU_hours": 1.4, "longest_run": "Our DFT code, revPBE+D3 relaxation (14 atoms, 5×5×5 k-mesh, 5 steps): 2.0 min on 4 vCPUs (Intel Xeon)"}, {"method": "rVV10", "program": "VASP 6.6.1", "values": {"formation energy": -1.385}, "volume_above_measured_percent": 7.1, "magnetic_order": "none"}, {"method": "vdW-DF-cx", "program": "VASP 6.6.1", "values": {"formation energy": -1.487}, "volume_above_measured_percent": -0.4, "magnetic_order": "none"}, {"method": "vdW-DF2", "program": "VASP 6.6.1", "values": {"formation energy": -1.383}, "volume_above_measured_percent": 15.4, "magnetic_order": "none"}, {"method": "vdW-DF3-opt2", "program": "VASP 6.6.1", "values": {"formation energy": -1.473}, "volume_above_measured_percent": 1.0, "magnetic_order": "none"}], "meta-GGAs": [{"method": "LAK", "program": "VASP 6.6.1", "values": {"formation energy": -1.485}, "volume_above_measured_percent": 9.9, "magnetic_order": "none"}, {"method": "MS2", "program": "VASP 6.6.1", "values": {"formation energy": -1.524}, "volume_above_measured_percent": -0.4, "magnetic_order": "none"}, {"method": "revTPSS", "program": "VASP 6.6.1", "notes": ["In our tests this functional took one or more elements, which it isn't run on, to energies that seem too low by over 0.1 eV per atom. A compound could do the same."], "values": {"formation energy": -1.544}, "volume_above_measured_percent": 1.0, "magnetic_order": "none"}, {"method": "r²SCAN", "program": "our DFT code", "values": {"formation energy": -1.677}, "volume_above_measured_percent": 4.1, "magnetic_order": "none"}, {"method": "r²SCAN", "program": "VASP 6.6.1", "values": {"formation energy": -1.679}, "volume_above_measured_percent": 4.3, "magnetic_order": "none"}, {"method": "r²SCAN+D3", "program": "our DFT code", "values": {"formation energy": -1.705}, "volume_above_measured_percent": 2.0, "magnetic_order": "none", "vCPU_hours": 0.79, "longest_run": "Our DFT code, r²SCAN+D3 single point (28 atoms, 64 k-points, spin-polarised, light settings): 47 s on 16 vCPUs (AMD EPYC)"}, {"method": "r²SCAN+D4", "program": "our DFT code", "values": {"formation energy": -1.696}, "volume_above_measured_percent": 2.9, "magnetic_order": "none", "vCPU_hours": 0.83, "longest_run": "Our DFT code, r²SCAN+D4 single point (28 atoms, 64 k-points, spin-polarised, light settings): 55 s on 16 vCPUs (Intel Xeon)"}, {"method": "r²SCAN+rVV10", "program": "our DFT code", "values": {"formation energy": -1.7}, "volume_above_measured_percent": 2.3, "magnetic_order": "none"}, {"method": "r²SCAN-L", "program": "VASP 6.6.1", "notes": ["In our tests this functional took one or more elements, which it isn't run on, to energies that seem too low by over 0.1 eV per atom. A compound could do the same."], "values": {"formation energy": -1.597}, "volume_above_measured_percent": 4.2, "magnetic_order": "none"}, {"method": "SCAN", "program": "VASP 6.6.1", "values": {"formation energy": -1.584}, "volume_above_measured_percent": 3.0, "magnetic_order": "none"}, {"method": "r²SCAN+rVV10, corrected for spin–orbit coupling", "program": "our DFT code", "structure_from": "r²SCAN+rVV10", "spin_orbit_shift_from": {"formation energy": "r²SCAN+SOC in VASP"}, "values": {"formation energy": -1.684}}, {"method": "r²SCAN, corrected for spin–orbit coupling", "program": "our DFT code", "structure_from": "r²SCAN", "spin_orbit_shift_from": {"formation energy": "r²SCAN+SOC in VASP"}, "values": {"formation energy": -1.661}}], "hybrid functionals": [{"method": "B3LYP", "program": "our DFT code", "values": {"formation energy": -1.687}, "volume_above_measured_percent": 28.8, "magnetic_order": "none", "vCPU_hours": 117, "longest_run": "Our DFT code, B3LYP relaxation (28 atoms, 4 k-points, spin-polarised, 26 steps): 3.3 h on 16 vCPUs (AMD EPYC)", "notes_on_the_results": {"notes": ["Its relaxed structure has space group Imma, to within 0.1 Å."]}}, {"method": "HSE06", "program": "our DFT code", "values": {"formation energy": -1.68}, "volume_above_measured_percent": 2.8, "magnetic_order": "none", "vCPU_hours": 56, "longest_run": "Our DFT code, HSE06 relaxation (28 atoms, 4 k-points, spin-polarised, 7 steps): 89 min on 16 vCPUs (Intel Xeon)", "notes_on_the_results": {"notes": ["Its relaxed structure has space group I-42d, to within 0.1 Å."]}}, {"method": "HSE06+D3", "program": "our DFT code", "values": {"formation energy": -1.762}, "volume_above_measured_percent": -3.7, "magnetic_order": "none", "vCPU_hours": 13, "longest_run": "Our DFT code, r²SCAN+U single point (28 atoms, 64 k-points, spin-polarised, light settings): 13 min on 16 vCPUs (AMD EPYC)"}, {"method": "HSEsol", "program": "our DFT code", "values": {"formation energy": -1.705}, "volume_above_measured_percent": -1.0, "magnetic_order": "none", "vCPU_hours": 51, "longest_run": "Our DFT code, HSEsol relaxation (28 atoms, 4 k-points, spin-polarised, 8 steps): 60 min on 16 vCPUs (Intel Xeon)"}, {"method": "PBE0", "program": "our DFT code", "values": {"formation energy": -1.702}, "volume_above_measured_percent": 2.9, "magnetic_order": "ferromagnetic, too faint to trust", "vCPU_hours": 41, "longest_run": "Our DFT code, PBE0 relaxation (28 atoms, 4 k-points, spin-polarised, 9 steps): 57 min on 16 vCPUs (Intel Xeon)", "notes_on_the_results": {"notes": ["Its relaxed structure has space group I-42d, to within 0.1 Å."]}}, {"method": "r²SCAN0", "program": "our DFT code", "values": {"formation energy": -1.852}, "volume_above_measured_percent": 3.0, "magnetic_order": "ferromagnetic, too faint to trust", "vCPU_hours": 17, "longest_run": "Our DFT code, r²SCAN0 relaxation (28 atoms, 4 k-points, spin-polarised, 4 steps): 12 min on 16 vCPUs (AMD EPYC)"}, {"method": "r²SCANh", "program": "our DFT code", "values": {"formation energy": -1.75}, "volume_above_measured_percent": 3.7, "magnetic_order": "ferromagnetic, too faint to trust", "vCPU_hours": 26, "longest_run": "Our DFT code, r²SCANh single point (28 atoms, 4 k-points, spin-polarised): 18 min on 32 vCPUs (Intel Xeon)"}, {"method": "HSE06, corrected for spin–orbit coupling", "program": "our DFT code", "structure_from": "HSE06", "spin_orbit_shift_from": {"formation energy": "r²SCAN+SOC in VASP"}, "values": {"formation energy": -1.664}, "notes_on_the_results": {"notes": ["Its relaxed structure has space group I-42d, to within 0.1 Å."]}}]}, "without_a_value": [{"methods": ["HSE06 in VASP"], "why": "Our set-up doesn't run it."}, {"methods": ["r²SCAN in ABINIT"], "why": "Our set-up doesn't run it."}, {"methods": ["OFR2 in VASP"], "why": "Our set-up doesn't run it."}]}